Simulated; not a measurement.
{"step": "CH3C(CH3)CH3* → CH3C(CH2)CH3* + H*", "face": "Ru(10-11)", "about": "Part of a network of reactions for the thermal atomic layer deposition of Ru on itself. The slab was cut from the crystal at rev-vdW-DF2's lattice (a = 2.711, c = 4.276 Å), and is 6.5 Å thick, with its lowest 50% of atoms held. In rev-vdW-DF2 its surface energy is 10% above that of the lowest face that was tried, (0001). In rev-vdW-DF2's tests of this slab with Cl, CO and an adatom, a finer k-mesh than the energies' moved an energy of adsorption by up to 0.02 eV (1.0%), a wider cell (where the site was the same) by 0.008 eV (0.4%), and more held layers by 0.09 eV (4.8%), where the percentages are of those energies' mean size.", "method": "Plane-wave PAW DFT in our DFT code. rev-vdW-DF2 made the structures and vibrations, from starts that learned potentials proposed, and r²SCAN+rVV10, optB88-vdW and RPBE are single points on those structures. optB88-vdW is close kin to rev-vdW-DF2, so their agreement shows little, and RPBE has no dispersion, so it binds large fragments too weakly. A star marks what is adsorbed. Each fragment is alone in its cell on a clean face, where a film that grows is crowded and rough. Energies are electronic, with no zero-point energy unless they say so. The slab is Ru56, with its lowest 28 atoms held, in a cell of 0.93 nm² by 25 Å, with a dipole correction. Its k-mesh is 2×2 shifted for structures and 3×3 for energies, which are extrapolated from a Gaussian smearing of 0.2 eV. Each energy had a search for lower electronic states. rev-vdW-DF2's also tested for a magnet, and the other methods have spin only where it found one. Wavenumbers are with the slab held still, so by the reduced mass the stretch of a bond to one of its atoms is too low, by up to about half where that atom is much the lighter. Reactants and products are each at their lowest found, and apart, from runs that aren't among those timed here. Atoms count as bonded within 1.22 times the sum of their covalent radii plus 0.1 Å, and hollows of different stacking aren't told apart.", "search": "The learned potential PET-MAD began 18 scans and 40 guesses with the bonds half made, and refined the lowest, which it also tried at 24 other places. Another learned potential climbed from 32 copies of the lowest tops. DFT tried 3 of the lowest paths, and a lower one may exist. Moves between sites and conformers are taken to be faster than the step. One calculator jumped between all these structures, which is the likely cause of any warning on its trajectory's energy.", "known_errors": ["Against 15 barriers of small molecules on Ru, Rh, Ir and NiAl, derived from measurements (three are those of functionals that match molecular beams, one of them RPBE), the mean absolute error was 0.41 eV (46% of the mean size) in rev-vdW-DF2, 0.50 (55%) in r²SCAN+rVV10, 0.35 (39%) in optB88-vdW and 0.16 (18%) in RPBE. On average rev-vdW-DF2 put the 7 from the gas 0.56 eV (77%) too low, the 5 splittings on the surface 0.29 eV (31%) too low and the 3 recombinations 0.28 eV (22%) too high. In rev-vdW-DF2, 29 differences between them of over 0.2 eV (0.87 on average) were 58% off, and 86% had the right sign. So rev-vdW-DF2 missed our pass mark (0.2 eV and 25%, with differences under 50% off and 85% right in sign). RPBE met it. Trends between faces are barely tested. No measured case had a halogen, a precursor or a large ligand, or was on Mo or a silicide.", "A random 162 steps were searched again on PET-MAD alone, about three times as hard and from another seed. In rev-vdW-DF2 its top was over 0.1 eV lower (about 14% of a typical barrier) in 24, and that much higher in 11. Only 10 of the lower ones were converged saddles that lead to the products, and those were at most 0.5 eV lower.", "As a test of the program alone, VASP made r²SCAN+rVV10 single points on the same structures for 1099 steps of smaller fragments without spin. Its barriers differed from our DFT code's by a mean 0.004 eV (0.6% of their mean size), and by at most 0.03."], "outcome": "The top is a saddle that was converged on DFT's forces, with a negative curvature along its mode. DFT relaxations from its two sides gave the structures before and after it. Those could stop at 0.05 eV/Å, so either may be a shelf and no true minimum.", "top_above_the_reactants_eV": {"rev-vdW-DF2": 0.04, "r²SCAN+rVV10": 0.01, "optB88-vdW": 0.12, "RPBE": 0.07, "range": "0.11 eV, of values near zero (0.11 eV without RPBE)"}, "reaction_energy_eV": {"rev-vdW-DF2": -0.87, "r²SCAN+rVV10": -0.99, "optB88-vdW": -0.72, "RPBE": -0.77, "range": "0.27 eV, 32% of their mean size (0.27 eV without RPBE)", "signs": "agree"}, "rates": {"about": "By transition-state theory, at kT/h over the highest in free energy of the top and the two sides, with no tunnelling, diffusion or count of equivalent paths. Where two fragments meet, a constant is per site, and is to be multiplied by both coverages. The adsorbate's atoms vibrate harmonically on a rigid slab, with imaginary modes and those under 50 cm⁻¹ raised to that, which understates the entropy of what is loosely bound.", "°C": [200, 300, 400], "forward": {"rev-vdW-DF2_zero_point_change_to_the_top_eV": -0.11, "rev-vdW-DF2_prefactor_over_the_top_at_300_°C_per_s": "5.4e+12", "log10_rate_constant_per_s": {"rev-vdW-DF2": [13.0, 13.1, 13.1], "r²SCAN+rVV10": [13.0, 13.1, 13.1], "optB88-vdW": [12.6, 12.7, 12.7], "RPBE": [13.0, 13.1, 13.1], "range": [0.4, 0.4, 0.4], "range_without_RPBE": [0.4, 0.4, 0.4]}}, "backward": {"rev-vdW-DF2_zero_point_change_to_the_top_eV": 0.03, "rev-vdW-DF2_prefactor_over_the_top_at_300_°C_per_s": "1.5e+13", "log10_rate_constant_per_s": {"rev-vdW-DF2": [2.6, 4.6, 6.0], "r²SCAN+rVV10": [1.4, 3.6, 5.1], "optB88-vdW": [3.9, 5.6, 6.7], "RPBE": [3.7, 5.4, 6.6], "range": [2.5, 2.0, 1.6], "range_without_RPBE": [2.5, 2.0, 1.6]}}}, "in_rev-vdW-DF2": {"apart": {"CH3C(CH3)CH3*": "C to 1 Ru", "CH3C(CH2)CH3*": "C to 3 Ru; C to 1 Ru", "H*": "H to 3 Ru"}, "along_the_path": {"before": {"eV_against_the_top_on_the_structures_mesh": -0.02, "parting_C1–H4_Å": 1.24, "bonded": "C to 1 Ru (×2); H to 1 Ru"}, "top": {"eV_against_the_top_on_the_structures_mesh": 0.0, "parting_C1–H4_Å": 1.42, "bonded": "C to 1 Ru (×2); H to 1 Ru"}, "after": {"eV_against_the_top_on_the_structures_mesh": -0.46, "parting_C1–H4_Å": 2.44, "bonded": "C to 1 Ru (×2); H to 2 Ru"}}, "at_the_top": {"bonds_to_the_slab_Å": {"C1–Ru(s)": [2.29], "H4–Ru(s)": [1.76], "C5–Ru(s)": [2.19]}, "own_bonds_Å": {"C1–C5": 1.45, "C5–C6": 1.52, "C5–C10": 1.51}, "bader_charge_e": -0.11, "bader_charges_e": {"C1": -0.11, "C5": -0.08, "C6": 0.01, "C10": -0.02}, "work_function_eV": {"clean": 5.2, "with_it": 4.18}, "d_band_centre_of_the_bonded_atoms_when_clean_eV": -1.37, "largest_move_of_a_slab_atom_Å": 0.23, "wavenumbers_cm-1": "604i 71 74 96 183 215 267 334 337 368 381 395 560 789 884 920 937 988 1032 1051 1083 1228 1280 1322 1350 1370 1403 1414 1425 1484 1559 2537 2862 2890 2909 2977 2988 3005 3056", "structure_Å": "C1 0.00 0.00 2.39; H2 1.04 0.19 2.67; H3 -0.42 -0.89 2.87; H4 0.27 -0.71 1.20; C5 -0.89 1.15 2.28; C6 -2.30 0.98 2.80; H7 -2.32 1.13 3.90; H8 -2.98 1.74 2.36; H9 -2.72 -0.01 2.57; C10 -0.30 2.50 2.59; H11 -0.83 3.35 2.04; H12 -0.49 2.79 3.64; H13 0.79 2.55 2.41; Ru(s) -0.53 0.51 0.22"}}, "run_times": ["a search for a fragment's poses with the learned potential PET-MAD (69 atoms): 361 s on 16 vCPUs (AMD EPYC).", "a search for a step's saddles with the learned potential PET-MAD (69 atoms): 804 s on 16 vCPUs (AMD EPYC).", "rev-vdW-DF2 search for a saddle and its ends in our DFT code, with the learned potential PET-MAD choosing the steps (69 atoms): 575 s on 16 vCPUs (AMD EPYC).", "rev-vdW-DF2 relaxation of a slab in our DFT code (56 atoms): 27 s on 16 vCPUs (AMD EPYC).", "rev-vdW-DF2 single point on a slab in our DFT code, with a search for lower electronic states, 3 runs (56 to 69 atoms): 19 to 386 s each on 16 vCPUs (AMD EPYC).", "r²SCAN+rVV10 single point on a slab in our DFT code, with a search for lower electronic states, 2 runs (56 to 69 atoms): 107 to 161 s each on 16 vCPUs (AMD EPYC).", "optB88-vdW single point on a slab in our DFT code, with a search for lower electronic states, 2 runs (56 to 69 atoms): 68 to 106 s each on 16 vCPUs (Intel Xeon).", "RPBE single point on a slab in our DFT code, with a search for lower electronic states, 2 runs (56 to 69 atoms): 29 to 50 s each on 16 vCPUs (AMD EPYC).", "searches for saddles and their ends with a learned potential, and not DFT (69 atoms): 18 s on one shared H100.", "rev-vdW-DF2 force constants of an adsorbate by finite differences in our DFT code, 3 runs (69 atoms): 329 to 639 s each on 16 vCPUs (AMD EPYC)."]}